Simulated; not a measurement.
{"formula": "NaNb3O8", "space_group": "Pmmn", "property": "orbital make-up of the electronic states", "method": {"name": "r²SCAN, with Löwdin's projections of the states", "program": "our DFT code", "known_error": "In our tests on 61 crystals, our DFT code and VASP agreed within 0.05 eV on a centre and 1 point on a share nine times in ten, but another choice of orbitals often changes a share by 10 to 60% of itself, and typically moves a centre by 0.1 eV, or by 0.3 for an early metal's d and 0.7 for a metal's p."}, "notes": ["Our DFT code projects the states on free atoms' orbitals, made orthogonal by Löwdin's method, and our own script averages over energy, so counts and shares are approximate.", "A shell's centre is the mean energy of the middle 80% of its filled states, over all its element's atoms, and its marks are the means around their 10% and 90% points. Its count includes its share of the bonds, so a formally empty shell has one too.", "What a shell has below the lowest energy that is counted, as in the 2s bands of N, O and F, is left out, so its count can be short.", "Energies are from the valence-band top, and states are counted down to −12 eV. A shell may have gaps between its marks, so its centre is a mean and needn't be a level. Weight in a distant band can pull a mark far out, and the centre too.", "The shares of the highest filled and the lowest empty state are means over any states that are degenerate with them. Those within 0.3 eV can differ, since a flatter band nearby can outweigh that state.", "The rest of the states lies in shells that aren't named, such as most elements' outer s, or in no orbital, as between the atoms. Most metals' empty p shells aren't projected on, so their neighbours' counts and shares take in part of that weight.", "The remaining notes are on the crystal's structure and ground state.", "A real form can lie above another if it is made at high pressure or temperature. DFT can also misrank two forms, as r²SCAN puts rutile above anatase, and hcp Co above bcc.", "In a wide-gap oxide of Ti, V, Nb, Ta, Mo or W, the gap in r²SCAN is typically 0 to 15% below the measured edge of absorption, by our tests."], "values": {"filled_shells": {"Nb 4d": {"electrons_per_atom": 2.5, "centre_eV": -3.26, "lower_mark_eV": -4.8, "upper_mark_eV": -1.5}, "O 2p": {"electrons_per_atom": 4.8, "centre_eV": -2.04, "lower_mark_eV": -4.4, "upper_mark_eV": -0.5}}, "shares_within_0.3_eV_of_the_valence_band_top_percent": {"O 2p": 97, "Nb 4d": 2, "the rest": 1}, "shares_within_0.3_eV_of_the_conduction_band_bottom_percent": {"Nb 4d": 94, "O 2p": 6, "the rest": 1}, "shares_of_the_highest_filled_state_percent": {"O 2p": 98, "Nb 4d": 1, "the rest": 1}, "shares_of_the_lowest_empty_state_percent": {"Nb 4d": 96, "O 2p": 4}}, "structure": {"origin_choice": 2, "cell": {"a": 3.78, "b": 8.802, "c": 10.251}, "sites": [["Na", "2a", 0.25, 0.25, 0.0693], ["Nb", "2b", 0.25, 0.75, 0.4813], ["Nb", "4e", 0.25, 0.0564, 0.7501], ["O", "2a", 0.25, 0.25, 0.577], ["O", "2a", 0.25, 0.25, 0.8441], ["O", "4e", 0.25, 0.578, 0.8758], ["O", "4e", 0.25, 0.5895, 0.3038], ["O", "4e", 0.25, 0.5924, 0.5943]], "relaxed_in": "r²SCAN", "starting_structure": "a calculated one from the Materials Project"}, "ground_state": {"method": "r²SCAN", "program": "our DFT code", "energy_above_hull_meV_per_atom": 23, "magnetic_order": "none"}, "notes_on_the_results": {"notes": ["The remaining notes are on the crystal's structure and ground state.", "The crystal lies 23 meV per atom above another structure of this formula, one built by analogy with a form of LiNb₃O₈, in space group P2_1/c."]}, "run_times": {"this_property": ["Our DFT code, r²SCAN single point with density of states (24 atoms, 63 k-points, 630-point k-mesh for the density of states): 46 s on 16 vCPUs (Intel Xeon)."]}}